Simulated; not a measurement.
{"series": "Ions by the loss of Br from CH2BrX, in the gas", "what_changes": "the ligand X", "about": "These values are gathered from the members' own records, and the series may have further members that aren't given here. A pair of members is compared in the methods that have both. The methods disagree on it if two put it in opposite orders, each by more than any stated margin, and it's otherwise too close to tell if one is within that margin. Signs are counted likewise. A percentage is null where the mean size is within the margin. Agreement between methods doesn't show that they're right.", "quantities": [{"quantity": "the threshold at 0 K of dissociative attachment, with the electron on what is lost, in eV", "methods_and_checks": ["A threshold is the least energy that an electron has to bring for the parts at rest, with no barrier or resonance calculated, and a negative one means that the step gives out energy. Single points in PySCF, in a triple-zeta basis with diffuse functions (quadruple zeta for CCSD(T)), on ωB97X-D3(BJ) structures, with a shared spin–orbit shift and, unless the value is vertical, zero-point energy. A member may never have been made. Each ion has the lowest form that any start reached. Other isomers weren't searched for, and may lie lower. Thresholds of attachment aren't checked against measurements."], "members": [{"member": "e⁻ + CH2FBr → CH2F + Br⁻ (X = F)", "ωB97M-V": -0.35, "PBE0-D3(BJ)": -0.35, "r²SCAN-D4": -0.48, "B2GP-PLYP-D3(BJ)": -0.4, "CCSD(T)": -0.36}, {"member": "e⁻ + CH2ClBr → CH2Cl + Br⁻ (X = Cl)", "ωB97M-V": -0.58, "PBE0-D3(BJ)": -0.59, "r²SCAN-D4": -0.75, "B2GP-PLYP-D3(BJ)": -0.6, "CCSD(T)": -0.57}, {"member": "e⁻ + CH2BrI → CH2I + Br⁻ (X = I)", "ωB97M-V": -0.54, "PBE0-D3(BJ)": -0.55, "r²SCAN-D4": -0.72, "B2GP-PLYP-D3(BJ)": -0.54, "CCSD(T)": -0.56}], "agreement": {"margin": 0.05, "all methods": {"on_each_member's_sign": {"agree": 3, "disagree": 0}, "on_each_pair's_order": {"agree": 2, "disagree": 0, "too_close_to_tell": 1}}, "PBE0-D3(BJ) against ωB97M-V": {"on_each_member's_sign": {"agree": 3, "disagree": 0}, "on_each_pair's_order": {"agree": 2, "disagree": 0, "too_close_to_tell": 1}, "mean_difference": -0.00667, "mean_absolute_difference_as_percent_of_the_mean_size": 1.4, "mean_absolute_difference_in_changes_between_members_as_percent_of_their_mean_size": 4.3}, "r²SCAN-D4 against ωB97M-V": {"on_each_member's_sign": {"agree": 3, "disagree": 0}, "on_each_pair's_order": {"agree": 2, "disagree": 0, "too_close_to_tell": 1}, "mean_difference": -0.16, "mean_absolute_difference_as_percent_of_the_mean_size": 32.7, "mean_absolute_difference_in_changes_between_members_as_percent_of_their_mean_size": 21.7}, "B2GP-PLYP-D3(BJ) against ωB97M-V": {"on_each_member's_sign": {"agree": 3, "disagree": 0}, "on_each_pair's_order": {"agree": 2, "disagree": 0, "too_close_to_tell": 1}, "mean_difference": -0.0233, "mean_absolute_difference_as_percent_of_the_mean_size": 4.8, "mean_absolute_difference_in_changes_between_members_as_percent_of_their_mean_size": 21.7}, "CCSD(T) against ωB97M-V": {"on_each_member's_sign": {"agree": 3, "disagree": 0}, "on_each_pair's_order": {"agree": 2, "disagree": 0, "too_close_to_tell": 1}, "mean_difference": -0.00667, "mean_absolute_difference_as_percent_of_the_mean_size": 2.7, "mean_absolute_difference_in_changes_between_members_as_percent_of_their_mean_size": 13.0}}}, {"quantity": "the threshold at 0 K of dissociative ionisation, in eV", "methods_and_checks": ["A threshold is the least energy that an electron has to bring for the parts at rest, with no barrier or resonance calculated, and a negative one means that the step gives out energy. Single points in PySCF, in a triple-zeta basis with diffuse functions (quadruple zeta for CCSD(T)), on ωB97X-D3(BJ) structures, with a shared spin–orbit shift and, unless the value is vertical, zero-point energy. A member may never have been made. Each ion has the lowest form that any start reached. Other isomers weren't searched for, and may lie lower. The check that follows covers only the members that are marked as within it. On 16 measured thresholds of dissociative ionisation (of halomethanes, three hydrides and three carbonyls), ωB97M-V is off by a mean of 0.25 eV (2.1%), which passes the limit of 3% that was set beforehand, as do its trends."], "members": [{"member": "e⁻ + CH2FBr → CH2F⁺ + Br + 2 e⁻ (X = F)", "note": "It's within the check.", "ωB97M-V": 11.83, "PBE0-D3(BJ)": 12.07, "r²SCAN-D4": 12.1, "B2GP-PLYP-D3(BJ)": 11.85, "CCSD(T)": 11.89}, {"member": "e⁻ + CH2ClBr → CH2Cl⁺ + Br + 2 e⁻ (X = Cl)", "note": "It's within the check.", "ωB97M-V": 11.32, "PBE0-D3(BJ)": 11.53, "r²SCAN-D4": 11.52, "B2GP-PLYP-D3(BJ)": 11.35, "CCSD(T)": 11.39}, {"member": "e⁻ + CH2BrI → CH2I⁺ + Br + 2 e⁻ (X = I)", "note": "It's within the check.", "ωB97M-V": 11.05, "PBE0-D3(BJ)": 11.18, "r²SCAN-D4": 11.13, "B2GP-PLYP-D3(BJ)": 10.99, "CCSD(T)": 10.96}], "agreement": {"margin": 0.05, "all methods": {"on_each_member's_sign": {"agree": 3, "disagree": 0}, "on_each_pair's_order": {"agree": 3, "disagree": 0}}, "PBE0-D3(BJ) against ωB97M-V": {"on_each_member's_sign": {"agree": 3, "disagree": 0}, "on_each_pair's_order": {"agree": 3, "disagree": 0}, "mean_difference": 0.193, "mean_absolute_difference_as_percent_of_the_mean_size": 1.7, "mean_absolute_difference_in_changes_between_members_as_percent_of_their_mean_size": 14.1}, "r²SCAN-D4 against ωB97M-V": {"on_each_member's_sign": {"agree": 3, "disagree": 0}, "on_each_pair's_order": {"agree": 3, "disagree": 0}, "mean_difference": 0.183, "mean_absolute_difference_as_percent_of_the_mean_size": 1.6, "mean_absolute_difference_in_changes_between_members_as_percent_of_their_mean_size": 24.4}, "B2GP-PLYP-D3(BJ) against ωB97M-V": {"on_each_member's_sign": {"agree": 3, "disagree": 0}, "on_each_pair's_order": {"agree": 3, "disagree": 0}, "mean_difference": -0.00333, "mean_absolute_difference_as_percent_of_the_mean_size": 0.3, "mean_absolute_difference_in_changes_between_members_as_percent_of_their_mean_size": 11.5}, "CCSD(T) against ωB97M-V": {"on_each_member's_sign": {"agree": 3, "disagree": 0}, "on_each_pair's_order": {"agree": 3, "disagree": 0}, "mean_difference": 0.0133, "mean_absolute_difference_as_percent_of_the_mean_size": 0.6, "mean_absolute_difference_in_changes_between_members_as_percent_of_their_mean_size": 20.5}}}, {"quantity": "the threshold at 0 K of dissociative attachment, with the electron on what remains, in eV", "methods_and_checks": ["A threshold is the least energy that an electron has to bring for the parts at rest, with no barrier or resonance calculated, and a negative one means that the step gives out energy. Single points in PySCF, in a triple-zeta basis with diffuse functions (quadruple zeta for CCSD(T)), on ωB97X-D3(BJ) structures, with a shared spin–orbit shift and, unless the value is vertical, zero-point energy. A member may never have been made. Each ion has the lowest form that any start reached. Other isomers weren't searched for, and may lie lower. Thresholds of attachment aren't checked against measurements."], "members": [{"member": "e⁻ + CH2FBr → CH2F⁻ + Br (X = F)", "ωB97M-V": 2.66, "PBE0-D3(BJ)": 2.89, "r²SCAN-D4": 2.85, "B2GP-PLYP-D3(BJ)": 2.74, "CCSD(T)": 2.71}, {"member": "e⁻ + CH2ClBr → CH2Cl⁻ + Br (X = Cl)", "ωB97M-V": 1.99, "PBE0-D3(BJ)": 2.2, "r²SCAN-D4": 2.13, "B2GP-PLYP-D3(BJ)": 2.08, "CCSD(T)": 2.03}, {"member": "e⁻ + CH2BrI → CH2I⁻ + Br (X = I)", "ωB97M-V": 1.57, "PBE0-D3(BJ)": 1.74, "r²SCAN-D4": 1.67, "B2GP-PLYP-D3(BJ)": 1.67, "CCSD(T)": 1.58}], "agreement": {"margin": 0.05, "all methods": {"on_each_member's_sign": {"agree": 3, "disagree": 0}, "on_each_pair's_order": {"agree": 3, "disagree": 0}}, "PBE0-D3(BJ) against ωB97M-V": {"on_each_member's_sign": {"agree": 3, "disagree": 0}, "on_each_pair's_order": {"agree": 3, "disagree": 0}, "mean_difference": 0.203, "mean_absolute_difference_as_percent_of_the_mean_size": 9.8, "mean_absolute_difference_in_changes_between_members_as_percent_of_their_mean_size": 5.5}, "r²SCAN-D4 against ωB97M-V": {"on_each_member's_sign": {"agree": 3, "disagree": 0}, "on_each_pair's_order": {"agree": 3, "disagree": 0}, "mean_difference": 0.143, "mean_absolute_difference_as_percent_of_the_mean_size": 6.9, "mean_absolute_difference_in_changes_between_members_as_percent_of_their_mean_size": 8.3}, "B2GP-PLYP-D3(BJ) against ωB97M-V": {"on_each_member's_sign": {"agree": 3, "disagree": 0}, "on_each_pair's_order": {"agree": 3, "disagree": 0}, "mean_difference": 0.09, "mean_absolute_difference_as_percent_of_the_mean_size": 4.3, "mean_absolute_difference_in_changes_between_members_as_percent_of_their_mean_size": 1.8}, "CCSD(T) against ωB97M-V": {"on_each_member's_sign": {"agree": 3, "disagree": 0}, "on_each_pair's_order": {"agree": 3, "disagree": 0}, "mean_difference": 0.0333, "mean_absolute_difference_as_percent_of_the_mean_size": 1.6, "mean_absolute_difference_in_changes_between_members_as_percent_of_their_mean_size": 3.7}}}]}